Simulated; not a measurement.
{"formula": "C12H19N3O2", "space_group": "P-1", "property": "orbital make-up of the electronic states", "method": {"name": "r²SCAN+rVV10, with Löwdin's projections of the states", "program": "our DFT code", "known_error": "In our tests on 61 crystals, our DFT code and VASP agreed within 0.05 eV on a centre and 1 point on a share nine times in ten, but another choice of orbitals often changes a share by 10 to 60% of itself, and typically moves a centre by 0.1 eV, or by 0.3 for an early metal's d and 0.7 for a metal's p."}, "notes": ["Our DFT code projects the states on free atoms' orbitals, made orthogonal by Löwdin's method, and our own script averages over energy, so counts and shares are approximate.", "A shell's centre is the mean energy of the middle 80% of its filled states, over all its element's atoms, and its marks are the means around their 10% and 90% points. Its count includes its share of the bonds, so a formally empty shell has one too.", "What a shell has below the lowest energy that is counted, as in the 2s bands of N, O and F, is left out, so its count can be short.", "Energies are from the valence-band top, and states are counted down to −12 eV. A shell may have gaps between its marks, so its centre is a mean and needn't be a level. Weight in a distant band can pull a mark far out, and the centre too.", "The shares of the highest filled and the lowest empty state are means over any states that are degenerate with them. Those within 0.3 eV can differ, since a flatter band nearby can outweigh that state.", "The rest of the states lies in shells that aren't named, such as most elements' outer s, or in no orbital, as between the atoms.", "The remaining notes are on the crystal's structure and ground state.", "In a crystal of molecules, the gap in r²SCAN+rVV10 was typically 35 to 45% narrower than by G₀W₀ in our tests."], "structure": {"cell": {"a": 5.611, "b": 8.481, "c": 12.61, "alpha": 94.95, "beta": 95.28, "gamma": 101.51}, "sites": [["C", "2i", -0.0197, 0.3865, 0.1494], ["C", "2i", 0.0843, 0.729, 0.4253], ["C", "2i", 0.1905, 0.2824, 0.571], ["C", "2i", 0.1615, 0.8961, 0.1054], ["C", "2i", 0.1767, 0.8508, 0.3485], ["C", "2i", 0.2039, 0.5997, 0.2875], ["C", "2i", 0.2344, 0.4688, 0.206], ["C", "2i", 0.2215, 0.7765, 0.537], ["C", "2i", 0.3506, 0.8239, 0.1698], ["C", "2i", 0.3566, 0.3453, 0.258], ["C", "2i", 0.4169, 0.0463, 0.7939], ["C", "2i", 0.4239, 0.6896, 0.0987], ["H", "2i", -0.0003, 0.2937, 0.0873], ["H", "2i", -0.0082, 0.8069, 0.0809], ["H", "2i", 0.1097, 0.5258, 0.8879], ["H", "2i", 0.1342, 0.67, 0.7933], ["H", "2i", 0.1194, 0.9962, 0.1553], ["H", "2i", 0.2228, 0.1657, 0.5391], ["H", "2i", 0.1527, 0.6834, 0.5876], ["H", "2i", 0.2565, 0.374, 0.5188], ["H", "2i", 0.1851, 0.8918, 0.5694], ["H", "2i", 0.2376, 0.942, 0.0349], ["H", "2i", 0.2896, 0.3177, 0.6509], ["H", "2i", 0.2407, 0.283, 0.3126], ["H", "2i", 0.275, 0.0971, 0.7527], ["H", "2i", 0.348, -0.0057, 0.864], ["H", "2i", 0.3861, 0.2563, 0.1954], ["H", "2i", 0.4183, 0.7879, 0.5362], ["H", "2i", 0.4322, 0.4527, 0.0737], ["H", "2i", 0.4605, 0.952, 0.7397], ["H", "2i", 0.4675, 0.5962, 0.6976], ["O", "2i", 0.185, 0.9957, 0.3562], ["O", "2i", 0.4744, 0.2744, 0.9817], ["N", "2i", 0.1212, 0.5737, 0.3768], ["N", "2i", 0.2462, 0.76, 0.2642], ["N", "2i", 0.3866, 0.5386, 0.1264]], "relaxed_in": "r²SCAN+rVV10", "starting_structure": "a measured one from the Crystallography Open Database"}, "values": {"filled_shells": {"C 2p": {"electrons_per_atom": 2.7, "centre_eV": -4.75, "lower_mark_eV": -8.3, "upper_mark_eV": -2.6}, "H 1s": {"electrons_per_atom": 0.6, "centre_eV": -4.6, "lower_mark_eV": -8.6, "upper_mark_eV": -3.0}, "O 2p": {"electrons_per_atom": 4.6, "centre_eV": -3.23, "lower_mark_eV": -6.5, "upper_mark_eV": -0.5}, "N 2p": {"electrons_per_atom": 3.5, "centre_eV": -4.48, "lower_mark_eV": -9.7, "upper_mark_eV": -0.5}}, "shares_within_0.3_eV_of_the_valence_band_top_percent": {"O 2p": 41, "N 2p": 30, "C 2p": 20, "H 1s": 2, "the rest": 7}, "shares_within_0.3_eV_of_the_conduction_band_bottom_percent": {"C 2p": 55, "N 2p": 18, "O 2p": 15, "H 1s": 3, "the rest": 9}, "shares_of_the_highest_filled_state_percent": {"O 2p": 39, "N 2p": 30, "C 2p": 21, "H 1s": 2, "the rest": 8}, "shares_of_the_lowest_empty_state_percent": {"C 2p": 55, "O 2p": 15, "N 2p": 15, "H 1s": 4, "the rest": 10}}, "ground_state": {"method": "r²SCAN+rVV10", "program": "our DFT code", "energy_above_hull_meV_per_atom": 118, "magnetic_order": "none"}, "notes_on_the_results": {"notes": ["The remaining notes are on the crystal's structure and ground state.", "Its volume ends 9% smaller than in the measured structure from which it began. The calculation leaves out thermal and zero-point expansion."]}, "run_times": {"this_property": ["Our DFT code, r²SCAN+rVV10 single point with density of states (72 atoms, 45 k-points, 350-point k-mesh for the density of states): 3.6 min on 16 vCPUs (Intel Xeon)."]}}